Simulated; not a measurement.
{"property": "binding energies and charge levels of a defect pair", "host": "SiGe, ordered as zinc blende (the real alloy is random)", "formula": "SiGe", "space_group": "F-43m", "defect": "P on a site of Ge next to Sn on a site of Ge", "symbol": "P_Ge–Sn_Ge", "method": "The defects' values and the gaps are calculated by DFT, and not measured. The main ones are the hybrid HSE06's, with r²SCAN's beside them where those were obtained. The program is the DFT code, a plane-wave PAW code, at 420 eV, with one mean-value k-point in each supercell. In every functional the cell is held at r²SCAN's lattice, and the host's sites and the distances between them are r²SCAN's. At each charge r²SCAN relaxed many starts in the small cell (sites, bonds made or broken, spins and random moves), and the best of those in the main cell. HSE06 then relaxed the best few at the charges that might be stable, with further starts where a carrier might settle on one atom. In the main cell the lowest states' energies add r²SCAN's change from that k-point to a 2×2×2 mesh. Charged cells have Kumagai and Oba's correction (Phys. Rev. B 89, 195205), by our own code, with the static permittivity. Band edges are the perfect crystal's in the same functional, a hybrid's from a coarse mesh plus r²SCAN's change to a fine one, and they aren't shifted to the measured gap. As a check of the size, r²SCAN's lowest structures were relaxed again in the large cell. There is no spin–orbit coupling, dispersion term or vibrational energy. Each run's spin is collinear and fixed. Open shells with no net spin were tried only on dangling bonds in a covalent crystal, or where some moments had turned over by themselves. Holes on separate anions were mostly tried only with parallel spins, so their net spin is undecided.", "known_error": "Against 60 measured levels of pairs, most of them in Si and none a deep one in an oxide, this method's HSE06 missed by 0.09 eV on average and by at most 0.42, so close levels or spins may be in the wrong order, and 14 of the 60 came out metastable or at or beyond a band's edge. Against 18 measured binding energies HSE06 missed by 0.21 eV on average and by at most 0.74, nearly always binding too strongly. Other functionals' values weren't checked against measurements. Levels in wide-gap oxides and nitrides are probably less sure, since they move with the share of exact exchange. The large cell moved about 95% of r²SCAN's levels and bindings by 0.09 eV or less, though it tends to move a layered host's further. Searching 61 defects again, with three times the random moves, found a lower state in HSE06 for 5 of them, by 0.2 to 0.5 eV, and at 7 of 183 stable charges.", "definitions": "The two parts are nearest neighbours of their kinds of site, and an interstitial lies beside its partner or on an atom beside it. A binding energy is the separate parts' energy less the pair's, so it's positive where they attract. At a fixed charge the parts share it in the cheapest way that their counted states allow, which may leave a hole (h⁺) or an electron (e⁻) to the crystal. At a given Fermi level each has its own stable charge, and electrons come and go at that level. A neutral defect is the lowest of its neutral state and its charged ones with their carriers given to the crystal, at the band's edge or self-trapped. Each charge has the lowest sites, shape and spin that were found for it, so a level may join states on unlike sites. Levels are thermodynamic. Stable charges, structures and unlabelled values are HSE06's. A level at or just beyond an edge is of a localised state, and may lie inside the real gap, above all where HSE06's is too narrow. Another functional's values are for the same charges, from its own valence band, and may lie outside its own gap. They're left out where no such state was obtained in it, or its lowest isn't counted. A state isn't counted if a carrier has over 30% of its weight spread on the far half of the atoms, so shallow, hydrogen-like levels are missing, and such a donor or acceptor shows as charged across the gap. Nor is one in which the host breaks down at an extreme charge, by joining its anions with more holes than the parts bring or by further atoms leaving their sites, though most that have a milder charge's shape do count, as do most pairs with v_O at +2. Such states weren't searched in full. A state's energy is its cell's less the perfect cell's, with its electrons exchanged at the valence band's top and no reservoir for its atoms. Its nearest atoms are in Å from its middle. An atom's moment is the spin in its share of the cell, which can be a neighbour's dangling bond's. A small v is a vacancy.", "notes_with_values_in_HSE06_unless_they_name_another_method": ["Some of these results are doubtful; see the notes after them."], "band_gap_eV": {"HSE06": 1.1, "r2SCAN": 0.77}, "binding_energies": {"at_fixed_charge": [{"reaction": "P_Ge(+1) + Sn_Ge(0) → P_Ge–Sn_Ge(+1)", "binding_eV": {"HSE06": 0.02, "r2SCAN": 0.02, "r2SCAN_in_the_large_cell": 0.02}}], "by_fermi_level_in_HSE06": [{"fermi_level": "the valence band's top", "reaction": "P_Ge(+1) + Sn_Ge(0) → P_Ge–Sn_Ge(+1)", "binding_eV": {"HSE06": 0.02}}, {"fermi_level": "mid-gap", "reaction": "P_Ge(+1) + Sn_Ge(0) → P_Ge–Sn_Ge(+1)", "binding_eV": {"HSE06": 0.02}}, {"fermi_level": "the conduction band's bottom", "reaction": "P_Ge(+1) + Sn_Ge(0) → P_Ge–Sn_Ge(+1)", "binding_eV": {"HSE06": 0.02}}], "between_neutral_defects_in_HSE06": {"binding_eV": {"HSE06": 0.02}, "with_their_carriers_in_the_crystal": ["P_Ge–Sn_Ge(+1)", "P_Ge(+1)"]}, "further_apart_in_r2SCAN": {"charge": 1, "about": "Some pairings beyond nearest neighbours, on the nearest pair's kinds of site, each relaxed once at its spin, with no search. A negative energy means that it's bound more strongly.", "pairings": [{"sites_apart_Å": 5.55, "energy_above_the_nearest_pair_eV": {"r2SCAN": 0.03}}]}}, "stable_charges_in_HSE06": [1], "charge_transition_levels": [], "parts_alone": {"P_Ge": {"stable_charges_in_HSE06": [1], "charge_transition_levels": []}, "Sn_Ge": {"stable_charges_in_HSE06": [0], "charge_transition_levels": []}}, "states": [{"method": "HSE06, with r²SCAN's change to the finer mesh in its energy", "charge": 1, "stable_for_fermi_levels_eV": [0.0, 1.1], "net_spin_μB": 0, "structure": "One P lies on a 4-fold site of Ge, with 4 Si at 2.33 to 2.36 Å. One Sn lies on a 4-fold site of Ge, with 4 Si at 2.53 to 2.55 Å. Those two atoms are 3.95 Å apart.", "energy_eV": {"HSE06": 1807.329}, "of_which_Kumagai_Oba_correction_eV": 0.104, "nearest_atoms": ["P 1.40 0.01 1.40", "Sn -1.40 -0.01 -1.40", "Si 0.09 1.43 0.09", "Si 2.75 1.37 2.75", "Si 2.73 -1.35 0.01", "Si 0.01 -1.35 2.73", "Si 0.06 -1.46 -2.88", "Si -2.88 -1.46 0.06", "Si -2.86 1.48 -2.86"]}], "search": {"charges_tried": [-1, 0, 1, 2, 3], "r2SCAN_relaxations_in_the_small_cell": 177, "r2SCAN_relaxations_in_the_main_cell": 10, "HSE06_relaxations": 1}, "host_crystal": {"lattice": "relaxed in r²SCAN", "primitive_cell_Å": ["2.7725 -2.7725 0.0000", "-2.7725 0.0000 -2.7724", "2.7725 2.7725 0.0000"], "atoms_Å": ["Ge 2.7725 2.7725 0.0000", "Si 1.3863 -1.3863 -1.3862"], "static_permittivity_in_r2SCAN_xx_yy_zz": [13.0, 13.0, 13.0], "supercells": {"small": {"atoms": 64, "nearest_image_Å": 11.1}, "main": {"atoms": 216, "nearest_image_Å": 16.6, "matrix": [[3, 6, 3], [3, 0, 3], [3, 0, -3]], "k_point": [0.23, -0.23, -0.25]}, "large": {"atoms": 512, "nearest_image_Å": 22.2}}}, "notes_on_the_results": {"notes_with_values_in_HSE06_unless_they_name_another_method": ["P_Ge–Sn_Ge(+1) is metastable: in r²SCAN the same atoms are 0.33 eV lower as another defect, which isn't counted and wasn't itself searched. There: One Si lies on a 4-fold site of Ge, with 3 Si at 2.36 to 2.38 Å and 1 Ge at 2.41 Å. One Ge lies on a 4-fold site of Si, with 2 Si at 2.38 to 2.41 Å and 2 Ge at 2.44 to 2.45 Å. One Si lies on a 4-fold site of Ge, with 2 Si at 2.34 to 2.36 Å, 1 Ge at 2.38 Å and 1 Sn at 2.55 Å. One Sn lies on a 4-fold site of Si, with 1 Si at 2.55 Å, 1 P at 2.58 Å and 2 Ge at 2.58 to 2.59 Å. One P lies on a 4-fold site of Ge, with 3 Si at 2.33 to 2.34 Å and 1 Sn at 2.58 Å.", "Sn_Ge(0) is metastable: in r²SCAN the same atoms are 0.19 eV lower as another defect, which isn't counted and wasn't itself searched. There: One Si lies on a 4-fold site of Ge, with 3 Si at 2.35 Å and 1 Sn at 2.54 Å. One Sn lies on a 4-fold site of Si, with 1 Si at 2.54 Å and 3 Ge at 2.58 Å. Those two atoms are 2.54 Å apart."]}, "run_times": ["search of many r²SCAN relaxations, four at a time, in the small cell, 8 runs (64 atoms): 498 to 1,798 s each on 16 vCPUs (AMD EPYC).", "r²SCAN relaxation, in the main cell, 12 runs: 5 to 8 s each on one H100.", "HSE06 band edges, in the primitive cell (2 atoms): 12 s on 32 vCPUs (AMD EPYC).", "r²SCAN band edges, in the primitive cell, 2 runs (2 atoms): 7 to 19 s each on 32 vCPUs (AMD EPYC).", "HSE06 relaxation, in the main cell, 2 runs: 10 to 12 s each on one H100.", "r²SCAN single point, in the main cell on 2×2×2 k-points, 4 runs: 7 s each on one H100.", "r²SCAN single point, in the main cell: 4 s on one H100.", "r²SCAN relaxation, in the large cell, 2 runs: 13 to 14 s each on one H100."]}